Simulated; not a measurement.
{"molecule": "AlBr2I", "what": "The cross section and rate for the ionisation of dibromoiodoaluminium by electrons, with its polarisability, in the gas", "formula": "AlBr2I", "about": "Each species is calculated as one molecule in vacuum, in its lowest form found. Molecules are chosen to fill series, and some have never been made.", "series": ["The ions of MBr2I, in the gas", "The ions of AlIX2, in the gas", "The ions of AlBr2X, in the gas", "The ions of AlBrₙI, in the gas", "The ions of AlBr₃₋ₙIₙ, in the gas"], "method": {"structure": "The lowest form found of the neutral, a singlet, from starts that the learned potential OrbMol-v2 proposed. It was relaxed in ωB97X-D3(BJ), in PySCF.", "cross_section": "The binary-encounter-Bethe (BEB) model of Kim and Rudd (Phys. Rev. A 50, 3954), a formula with no fitted constant, on the binding and kinetic energies of Hartree–Fock orbitals from PySCF 2.15.1. Those are in def2-TZVP. The level with the largest share (92%) of the orbital that ωB97X-D3(BJ)'s ion lacks is moved to ωB97M-V's vertical ionisation energy, as is any that lies above that, and the others keep Hartree–Fock's energies, which are often too deep. The rates depend strongly on those levels, so they're rougher than the peak. It's the total over all the ions that a collision gives, but leaves out excitation followed by autoionisation. Orbitals of like energies are listed together. Atoms beyond Ne have that basis uncontracted, and SBKJC core potentials, after Huo and Kim (Chem. Phys. Lett. 319, 576). Ionisation from those cores is left out.", "on_G₀W₀'s_levels": "The same sum, on ωB97X-D3(BJ)'s orbitals in that basis, with their binding energies from PySCF's G₀W₀ (density-fitted, by analytic continuation), and with no level moved. Each estimates a band of the photoelectron spectrum, without spin–orbit coupling, though beyond about 20 eV a real band often breaks up into satellites. Levels that DFT puts deeper than 40 eV only keep DFT's energies, and are marked so. A level's make-up is Löwdin's, in the free atoms' orbitals.", "dipole_and_polarisability": "ωB97M-V without its VV10 term, in PySCF, with all electrons in x2c-TZVPPall and diffuse functions. The polarisability is the electronic part alone, from the dipole in small static fields."}, "checks_against_measurements": ["On 13 measured peak cross sections of main-group molecules (etchants, CO2 and halides of Si, Ga, Ge and Sn), BEB on Hartree–Fock's levels is off by a mean of 1.54 Å² (20.6%), and it misses the limits that were set beforehand (20% in values, 50% in their differences, and 85% of those with the right sign). Its mean signed error is -9.8%, and its largest is 3.71 Å². Its differences between related molecules are 38% off, and 10 of the 11 that are clearly not zero have the right sign. On those 13, BEB on G₀W₀'s levels is off by 22.7%, and misses the limits too. On 7 more (alcohols, oxides of nitrogen and C2H2), which are too few to judge, the two are off by 12.5% and 20.6%, or 16.1% and 19.5% with a rough value for SiMe4.", "The rates, and the cross sections away from the peak, aren't checked.", "On 240 measured photoelectron bands up to 20 eV, of 50 small closed-shell molecules with no metal (matched in order), G₀W₀ is off by a mean of 0.24 eV (1.6%) and at most 1.0 eV, which passes the limit of 3% that was set beforehand. On 58 measured first bands of closed shells, many with heavy atoms, G₀W₀ is off by a mean of 0.15 eV (1.3%) and at most 0.5 eV, which passes the limit of 3% that was set beforehand. Radicals' aren't checked.", "On 16 measured polarisabilities (of hydrides, halides, three metallocenes and OsO4), ωB97M-V is off by a mean of 0.31 Å³ (3.6%), which passes the limit of 6% that was set beforehand, as do its trends. It had no case like this one, so this counts as unchecked."], "vertical_ionisation_energy_eV": {"ωB97M-V": 10.09, "PBE0-D3(BJ)": 9.84, "r²SCAN-D4": 9.65, "B2GP-PLYP-D3(BJ)": 10.07, "CCSD(T)": 10.14}, "Hartree–Fock_orbitals_[binding_eV,kinetic_eV,electrons]": [[10.6, 14.2, 2, "moved to the ionisation energy"], [10.9, 13.0, 2], [11.8, 17.5, 6], [12.4, 15.7, 2], [13.0, 14.4, 2], [13.5, 17.2, 2], [15.7, 13.6, 2], [24.8, 10.0, 2], [28.4, 12.9, 4]], "BEB_cross_section_Å²": {"12 eV": 0.632, "15 eV": 3.32, "20 eV": 7.53, "30 eV": 12.2, "50 eV": 15.1, "70 eV": 15.0, "100 eV": 13.9, "200 eV": 10.2, "500 eV": 5.63, "1000 eV": 3.32}, "its_peak": {"eV": 58, "Å²": 15.2}, "BEB_rate_coefficient_for_Maxwellian_electrons_m³_per_s": {"kT = 2 eV": {"value": 4.7e-16, "with_the_methods'_highest_and_lowest_ionisation_energies": [4.6e-16, 5.2e-16]}, "kT = 3 eV": {"value": 4e-15, "with_the_methods'_highest_and_lowest_ionisation_energies": [4e-15, 4.3e-15]}, "kT = 5 eV": {"value": 2.6e-14, "with_the_methods'_highest_and_lowest_ionisation_energies": [2.6e-14, 2.7e-14]}, "kT = 10 eV": {"value": 1.2e-13, "with_the_methods'_highest_and_lowest_ionisation_energies": [1.2e-13, 1.3e-13]}}, "on_G₀W₀'s_levels": {"G₀W₀_levels_[binding_eV,kinetic_eV,electrons,make-up]": [[10.3, 15.0, 2, "77% I 5p, 22% Br 4p"], [10.6, 13.4, 2, "87% I 5p"], [11.3, 17.6, 6, "84% Br 4p"], [11.9, 15.4, 2, "78% Br 4p"], [12.5, 14.4, 2, "44% Br 4p, 37% I 5p"], [12.9, 17.2, 2, "82% Br 4p"], [14.9, 13.3, 2, "53% Br 4p, 23% Al 3s"], [21.6, 10.2, 2, "83% I 5s"], [24.4, 13.1, 4, "84% Br 4s"]], "BEB_cross_section_Å²": {"12 eV": 0.839, "15 eV": 3.89, "20 eV": 8.34, "30 eV": 13.4, "50 eV": 16.3, "70 eV": 16.2, "100 eV": 14.9, "200 eV": 10.9, "500 eV": 5.96, "1000 eV": 3.51}, "its_peak": {"eV": 57, "Å²": 16.4}, "BEB_rate_coefficient_for_Maxwellian_electrons_m³_per_s": {"kT = 2 eV": 5.5e-16, "kT = 3 eV": 4.6e-15, "kT = 5 eV": 2.9e-14, "kT = 10 eV": 1.4e-13}, "agreement": "Its first level, at 10.31 eV, is 1% above ωB97M-V's vertical ionisation energy without its spin–orbit shift. Its peak is 8% above that on Hartree–Fock's levels, and its rate at kT = 3 eV is 15% above theirs."}, "in_ωB97M-V": {"dipole_moment_D": 0.37, "mean_polarisability_Å³": 15.0}, "atoms_in_ωB97X-D3(BJ)_Å": "Al 0.000 0.000 0.000; Br 0.592 -1.352 -1.662; Br -0.025 2.197 -0.339; I -0.611 -0.915 2.155", "run_times": ["ωB97X-D3(BJ) relaxations of a neutral species, with its vibrations, and its single points in four functionals and with spin–orbit coupling, and its ions at that structure, its Hartree–Fock orbitals and its dipole in small fields, in PySCF (4 atoms): 600 s on 4 vCPUs (AMD EPYC).", "ωB97X-D3(BJ) single points of a neutral and its cation, with the neutral's Hartree–Fock orbitals and G0W0 levels, in PySCF (4 atoms): 92 s on 4 vCPUs (Intel Xeon)."]}